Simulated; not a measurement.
{"subject": "A step of wet etching: the Si–As bond of SiF₃–AsH₂, attacked in water by F⁻, with 3 further water molecules", "context": "The cluster is a free molecule that stands for one site of arsenic-doped silicon, with no lattice to hold it. The etchant is met in ammonium fluoride and buffered HF. Clusters and etchants are crossed systematically, so this needn't be a workable etch, and one step's rate isn't a film's etch rate.", "cluster_smiles": "F[Si:1](F)(F)[AsH2:2]", "etchant_smiles": "[F-:3]", "numbered_atoms": "1 is the centre, 2 leaves it, and 3 or an atom like it attacks. Protons on N, O, S and halogens are free to move, so the names are of the starting forms.", "total_charge": -1, "method": {"search": "A learned potential (OrbMol-v2), with a correction for the solvent that we fitted to DFT, searched at random for the complexes, intermediates and saddles, with protons passing directly or by way of the other molecules. It kept only paths on which the named etchant breaks the named bond, though a water may bind the centre too, and which leave the cluster's other bonds whole. So an attack by another of the molecules, on another bond or on a capping group may be faster. Most of that search ran on a quicker network that we taught to copy the potential, which then refined the lowest. All structures are closed shells, so no path by way of radicals, or of the solid's own electrons and holes, was searched.", "structures_and_vibrations": "B3LYP-D4 in PySCF, in a C-PCM continuum of water with SMD's radii (but at least 2 Å for metals), then converged the lowest candidates, followed each saddle downhill to both its ends by relaxations in short steps, and gave the vibrations, by differences of its forces. Its basis is def2-SVP on H to F, and def2-TZVP on heavier atoms without the main groups' f functions, with diffuse functions on N, chalcogens and halogens. Every structure, vibration and energy here is from DFT or beyond. ", "energies": "Final energies are single points by PySCF, in the def2-TZVPD basis with density fitting, in SMD's continuum of water at 25 °C, with SMD18's radii for Br and I and at least 2 Å for each metal. Elements past Kr have def2's scalar-relativistic core potentials, and there is no other relativity, no spin–orbit coupling and no counterpoise correction. The second continuum is C-PCM, with 1.2 times the van der Waals radii (1.32 Å for H, and at least 2.4 Å for metals) and no surface tensions. The values in a vacuum are on the same structures. There most ions with two or more negative charges don't bind their last electrons, which only the basis holds in. CCSD(T) is a composite estimate of its basis limit in a vacuum, with ωB97M-V's solvation energy added: Hartree–Fock in quadruple zeta, MP2's correlation extrapolated from triple and quadruple zeta (both by PySCF), and Psi4's DLPNO-CCSD(T) less its local MP2 in triple zeta, with its normal cut-offs, but for a tight one on pairs and looser ones on triples. The bases are jun-cc-pV(n+d)Z for H, B to F and Al to Cl, cc-pwCVnZ for the d block, and aug-cc-pwCVnZ less its highest diffuse shell for the heavier p block, with core potentials from Cu on. The d block's outer cores and the heavier p block's d shells are correlated, and other cores are frozen. On 14 small reactions of ours, the local approximation was 0.014 eV (0.6% of their mean size) from canonical CCSD(T) on average, and at most 0.04 eV (3%), and bound every complex a little too weakly.", "charges_and_bond_orders": "Charges, Wiberg's bond orders (both in intrinsic atomic orbitals) and frontier levels are ωB97M-V's in SMD. Atoms are numbered by their lines in that point's own structure, and angles are in degrees.", "free_energies": "A free energy adds to each method's energy the zero-point and thermal terms of a rigid rotor and harmonic oscillator, with Grimme's free-rotor entropy for soft modes, at 1 mol/L. Each state is the lowest arrangement that was found for it, with no symmetry number or entropy of conformers, so values are for one bond. Changes of conformer and of hydrogen bonds, the moves of protons away from an intermediate's centre or within the reactants' and products' complexes, and a metal's uptake of water are all taken to be fast.", "barriers_and_rates": "The barrier is the largest rise in free energy along the path, from the separate reactants, their complex, or any intermediate that is reached before that rise's top. B3LYP-D4, with estimated thermal terms, judges which minima off the path are so reached. But where such a minimum seemed deep enough to raise the barrier, and its way in lay within about 30 kJ/mol of that top, ωB97M-V at 25 °C settles it for all methods. Every method's barrier is along the path that is lowest by ωB97M-V, which needn't be its own lowest. Rates are Eyring's, with no tunnelling or recrossing. The continuum is that of pure water at 25 °C at every temperature, which is a rough stand-in for a hot or concentrated bath, and its own entropy is counted in the energy. Bringing molecules together costs a gas's entropy here, so a barrier from the separate reactants probably grows too fast with temperature, by roughly 15 kJ/mol in 100 K, and these rates give no reliable activation energy."}, "known_errors": "These calculations missed their check against measurements, in every method. On 31 measured rates of molecules in water, ωB97M-V's barriers are 13 kJ/mol (17%) off on average, which is over a hundredfold in rate. It orders 49 of 53 clearly different pairs of molecules' rates rightly, but its differences are about as far off as the measured ones are large. Against 19 etch rates of Si, Ge and their compounds, each taken as one site's barrier, it's 27 kJ/mol (30%) off, and orders only 16 of 21 clear pairs rightly, so it doesn't predict selectivities. Its 22 activation energies are 30 kJ/mol (51%) too low on average. No molecule tested an oxidation, fluoride's attack on Si, or any bond of Si or Ge but Si–O, and nothing tested HfO₂, ZrO₂, a low-k film or any III–V compound but AlN. In our own tests, three new searches in place of the one, with an earlier and less thorough way of following them up, moved 102 barriers by 4 kJ/mol (6%) on average, 13 of them by over 10, and by at most 26. Converging and vibrating the structures again in a triple-zeta basis on every atom moved 21 smaller cases' barriers by 1.2 kJ/mol (1.4%) on average, and by at most 4. The forces leave out the grid's response. Adding it, on a finer grid, moved 34 structures' free energies by 0.3 kJ/mol on average (0.4% of a typical barrier), and by at most 3.", "separate_reactants": {"about": "The zero of every level is the cluster alone at 1 mol/L, and the etchant together with its waters at 1 mol/L, each in the continuum.", "cluster": {"centre": "Si2", "centre's_charge": 1.74, "centre's_neighbours": [{"atoms": "Si2–As5", "group": "AsH₂, which leaves", "length_ang": 2.336, "bond_order": 1.01, "charge": -0.01}, {"atoms": "Si2–F1", "group": "F", "length_ang": 1.605, "bond_order": 0.64, "charge": -0.58, "hydrogen_bonds_accepted": 0, "angle_from_the_leaving_atom": 117}, {"atoms": "Si2–F3", "group": "F", "length_ang": 1.605, "bond_order": 0.64, "charge": -0.58, "hydrogen_bonds_accepted": 0, "angle_from_the_leaving_atom": 112}, {"atoms": "Si2–F4", "group": "F", "length_ang": 1.605, "bond_order": 0.64, "charge": -0.58, "hydrogen_bonds_accepted": 0, "angle_from_the_leaving_atom": 112}], "highest_filled_eV": -10.052, "lowest_empty_eV": 0.821}, "etchant_with_its_waters": {"molecules": "F⁻ + 3 H₂O", "highest_filled_eV": -11.043, "imaginary_modes_counted_as_real_per_cm": ["44i"]}}, "mechanism": "associative: the centre takes a new group, and the bond breaks afterwards", "lowest_path_found": [{"point": "held point 1", "what": "No lower saddle was found for this part, in which Si2–F6 forms. In its place this is the structure relaxed with Si2–F6 held apart, from which DFT falls to the bonded side when it's let go.", "force_left_on_that_bond_eV_per_ang": 0.02, "free_energy_at_25_C_kJ_per_mol": {"ωB97M-V": 31.7, "PBE0-D3(BJ)": 33.6, "r²SCAN-D4": 29.2, "LC-ωPBE-D3(BJ)": 33.3, "CCSD(T)": 34.0, "ωB97M-V in C-PCM": 40.6}, "energy_without_thermal_terms_by_ωB97M-V_kJ_per_mol": -23.0, "centre": "Si2", "centre's_charge": 1.73, "centre's_neighbours": [{"atoms": "Si2–As5", "group": "AsH₂, which leaves", "length_ang": 2.337, "bond_order": 1.0, "charge": -0.02}, {"atoms": "Si2–F1", "group": "F", "length_ang": 1.602, "bond_order": 0.64, "charge": -0.57, "hydrogen_bonds_accepted": 0, "angle_from_the_leaving_atom": 114}, {"atoms": "Si2–F3", "group": "F", "length_ang": 1.611, "bond_order": 0.63, "charge": -0.58, "hydrogen_bonds_accepted": 0, "angle_from_the_leaving_atom": 114}, {"atoms": "Si2–F4", "group": "F", "length_ang": 1.602, "bond_order": 0.64, "charge": -0.57, "hydrogen_bonds_accepted": 0, "angle_from_the_leaving_atom": 115}, {"atoms": "Si2–F6", "group": "F", "length_ang": 3.279, "bond_order": 0, "charge": -0.69, "hydrogen_bonds_accepted": 3, "angle_from_the_leaving_atom": 78}], "other_imaginary_modes_counted_as_real_per_cm": ["44i"]}, {"point": "intermediate 1", "what": "an adduct", "molecules": "AsSiH₂F₄⁻ + 3 H₂O", "free_energy_at_25_C_kJ_per_mol": {"ωB97M-V": -19.3, "PBE0-D3(BJ)": -16.0, "r²SCAN-D4": -20.5, "LC-ωPBE-D3(BJ)": -16.3, "CCSD(T)": -16.4, "ωB97M-V in C-PCM": -28.3}, "energy_without_thermal_terms_by_ωB97M-V_kJ_per_mol": -90.0, "centre": "Si2", "centre's_charge": 1.75, "centre's_neighbours": [{"atoms": "Si2–As5", "group": "AsH₂, which leaves", "length_ang": 2.377, "bond_order": 0.9, "charge": -0.15}, {"atoms": "Si2–F1", "group": "F", "length_ang": 1.699, "bond_order": 0.51, "charge": -0.65, "hydrogen_bonds_accepted": 0, "angle_from_the_leaving_atom": 91}, {"atoms": "Si2–F3", "group": "F", "length_ang": 1.642, "bond_order": 0.59, "charge": -0.6, "hydrogen_bonds_accepted": 0, "angle_from_the_leaving_atom": 128}, {"atoms": "Si2–F4", "group": "F", "length_ang": 1.654, "bond_order": 0.57, "charge": -0.59, "hydrogen_bonds_accepted": 1, "angle_from_the_leaving_atom": 121}, {"atoms": "Si2–F6", "group": "F", "length_ang": 1.729, "bond_order": 0.47, "charge": -0.62, "hydrogen_bonds_accepted": 1, "angle_from_the_leaving_atom": 91}]}, {"point": "saddle 1", "what": "Between the two ends of its descents, Si2–O8 forms.", "unstable_mode_per_cm": "74i", "that_mode_mostly_changes": ["Si2–O8"], "free_energy_at_25_C_kJ_per_mol": {"ωB97M-V": 1.0, "PBE0-D3(BJ)": 10.0, "r²SCAN-D4": 0.4, "LC-ωPBE-D3(BJ)": 7.7, "CCSD(T)": 8.2, "ωB97M-V in C-PCM": -12.0}, "energy_without_thermal_terms_by_ωB97M-V_kJ_per_mol": -72.6, "centre": "Si2", "centre's_charge": 1.76, "centre's_neighbours": [{"atoms": "Si2–As5", "group": "AsH₂, which leaves", "length_ang": 2.412, "bond_order": 0.84, "charge": -0.19}, {"atoms": "Si2–F1", "group": "F", "length_ang": 1.648, "bond_order": 0.57, "charge": -0.62, "hydrogen_bonds_accepted": 0, "angle_from_the_leaving_atom": 108}, {"atoms": "Si2–F3", "group": "F", "length_ang": 1.661, "bond_order": 0.57, "charge": -0.62, "hydrogen_bonds_accepted": 0, "angle_from_the_leaving_atom": 151}, {"atoms": "Si2–F4", "group": "F", "length_ang": 1.694, "bond_order": 0.51, "charge": -0.64, "hydrogen_bonds_accepted": 0, "angle_from_the_leaving_atom": 89}, {"atoms": "Si2–F6", "group": "F", "length_ang": 1.721, "bond_order": 0.48, "charge": -0.62, "hydrogen_bonds_accepted": 1, "angle_from_the_leaving_atom": 90}, {"atoms": "Si2–O8", "group": "OH₂", "length_ang": 2.782, "bond_order": 0.09, "charge": -0.8, "hydrogen_bonds_accepted": 0, "angle_from_the_leaving_atom": 79}]}, {"point": "intermediate 2", "what": "an adduct", "molecules": "AsSiH₄OF₄⁻ + 2 H₂O", "free_energy_at_25_C_kJ_per_mol": {"ωB97M-V": -7.3, "PBE0-D3(BJ)": 1.9, "r²SCAN-D4": -11.1, "LC-ωPBE-D3(BJ)": -2.5, "CCSD(T)": 0.7, "ωB97M-V in C-PCM": -21.6}, "energy_without_thermal_terms_by_ωB97M-V_kJ_per_mol": -87.8, "centre": "Si2", "centre's_charge": 1.76, "centre's_neighbours": [{"atoms": "Si2–As5", "group": "AsH₂, which leaves", "length_ang": 2.467, "bond_order": 0.75, "charge": -0.27}, {"atoms": "Si2–F1", "group": "F", "length_ang": 1.691, "bond_order": 0.52, "charge": -0.65, "hydrogen_bonds_accepted": 0, "angle_from_the_leaving_atom": 93}, {"atoms": "Si2–F3", "group": "F", "length_ang": 1.698, "bond_order": 0.5, "charge": -0.65, "hydrogen_bonds_accepted": 0, "angle_from_the_leaving_atom": 91}, {"atoms": "Si2–F4", "group": "F", "length_ang": 1.687, "bond_order": 0.52, "charge": -0.64, "hydrogen_bonds_accepted": 0, "angle_from_the_leaving_atom": 174}, {"atoms": "Si2–F6", "group": "F", "length_ang": 1.733, "bond_order": 0.47, "charge": -0.62, "hydrogen_bonds_accepted": 1, "angle_from_the_leaving_atom": 89}, {"atoms": "Si2–O7", "group": "OH₂", "length_ang": 1.977, "bond_order": 0.36, "charge": -0.7, "hydrogen_bonds_accepted": 0, "angle_from_the_leaving_atom": 91}]}, {"point": "saddle 2", "what": "Between the two ends of its descents, Si2–As5 breaks, H15 moves from O8 to O9 and H16 moves from O9 to As5.", "unstable_mode_per_cm": "53i", "that_mode_mostly_changes": ["Si2–As5"], "free_energy_at_25_C_kJ_per_mol": {"ωB97M-V": 28.6, "PBE0-D3(BJ)": 36.2, "r²SCAN-D4": 20.6, "LC-ωPBE-D3(BJ)": 39.2, "CCSD(T)": 31.8, "ωB97M-V in C-PCM": 13.3}, "energy_without_thermal_terms_by_ωB97M-V_kJ_per_mol": -43.7, "centre": "Si2", "centre's_charge": 2.04, "centre's_neighbours": [{"atoms": "Si2–As5", "group": "AsH₂, which leaves", "length_ang": 3.572, "bond_order": 0.09, "charge": -0.72}, {"atoms": "Si2–F1", "group": "F", "length_ang": 1.621, "bond_order": 0.6, "charge": -0.6, "hydrogen_bonds_accepted": 0, "angle_from_the_leaving_atom": 171}, {"atoms": "Si2–F3", "group": "F", "length_ang": 1.656, "bond_order": 0.56, "charge": -0.62, "hydrogen_bonds_accepted": 0, "angle_from_the_leaving_atom": 85}, {"atoms": "Si2–F4", "group": "F", "length_ang": 1.646, "bond_order": 0.59, "charge": -0.61, "hydrogen_bonds_accepted": 0, "angle_from_the_leaving_atom": 84}, {"atoms": "Si2–F6", "group": "F", "length_ang": 1.654, "bond_order": 0.56, "charge": -0.62, "hydrogen_bonds_accepted": 0, "angle_from_the_leaving_atom": 78}, {"atoms": "Si2–O8", "group": "OH₂", "length_ang": 1.767, "bond_order": 0.52, "charge": -0.72, "hydrogen_bonds_accepted": 0, "angle_from_the_leaving_atom": 69}], "other_changing_bonds": [{"atoms": "O8–H15", "length_ang": 1.029, "bond_order": 0.64}, {"atoms": "O9–H15", "length_ang": 1.541, "bond_order": 0.18}]}, {"point": "the products' complex", "molecules": "SiHOF₄⁻ + AsH₃ + 2 H₂O", "free_energy_at_25_C_kJ_per_mol": {"ωB97M-V": -101.9, "PBE0-D3(BJ)": -85.7, "r²SCAN-D4": -101.6, "LC-ωPBE-D3(BJ)": -92.9, "CCSD(T)": -100.4, "ωB97M-V in C-PCM": -111.3}, "energy_without_thermal_terms_by_ωB97M-V_kJ_per_mol": -163.9, "centre": "Si2", "centre's_charge": 2.04, "centre's_neighbours": [{"atoms": "Si2–As5", "group": "AsH₃, which leaves", "length_ang": 4.271, "bond_order": 0, "charge": 0.1}, {"atoms": "Si2–F1", "group": "F", "length_ang": 1.724, "bond_order": 0.48, "charge": -0.62, "hydrogen_bonds_accepted": 1}, {"atoms": "Si2–F3", "group": "F", "length_ang": 1.689, "bond_order": 0.52, "charge": -0.65, "hydrogen_bonds_accepted": 0}, {"atoms": "Si2–F4", "group": "F", "length_ang": 1.642, "bond_order": 0.59, "charge": -0.61, "hydrogen_bonds_accepted": 0}, {"atoms": "Si2–F6", "group": "F", "length_ang": 1.641, "bond_order": 0.58, "charge": -0.61, "hydrogen_bonds_accepted": 0}, {"atoms": "Si2–O7", "group": "OH", "length_ang": 1.645, "bond_order": 0.75, "charge": -0.94, "hydrogen_bonds_accepted": 0}], "imaginary_modes_counted_as_real_per_cm": ["7i"]}], "barrier": {"at_25_C_kJ_per_mol": {"ωB97M-V": 47.8, "PBE0-D3(BJ)": 52.1, "r²SCAN-D4": 41.1, "LC-ωPBE-D3(BJ)": 55.5, "CCSD(T)": 48.3, "ωB97M-V in C-PCM": 56.5}, "range_over_the_methods_kJ_per_mol": 15.4, "that_range_as_percent_of_ωB97M-V's_barrier": 32, "by_ωB97M-V_it_runs": "from intermediate 1 to saddle 2", "its_parts_by_ωB97M-V_kJ_per_mol": {"energy_in_a_vacuum": 82.6, "the_continuum": -36.4, "zero_point_energy": -2.3, "thermal_enthalpy": -3.9, "minus_T_times_entropy": 7.8}, "the_same_rise_by_the_structures'_B3LYP-D4_kJ_per_mol": 69.5}, "rates": [{"celsius": 25, "barrier_by_ωB97M-V_kJ_per_mol": 47.8, "log10_of_the_rate_per_second_with_1_mol_per_L_of_etchant": {"ωB97M-V": 4.4, "PBE0-D3(BJ)": 3.7, "r²SCAN-D4": 5.6, "LC-ωPBE-D3(BJ)": 3.1, "CCSD(T)": 4.3, "ωB97M-V in C-PCM": 2.9}}, {"celsius": 80, "barrier_by_ωB97M-V_kJ_per_mol": 49.0, "log10_of_the_rate_per_second_with_1_mol_per_L_of_etchant": {"ωB97M-V": 5.6, "PBE0-D3(BJ)": 5.0, "r²SCAN-D4": 6.6, "LC-ωPBE-D3(BJ)": 4.5, "CCSD(T)": 5.6, "ωB97M-V in C-PCM": 4.8}}], "no_reactants'_complex": "By ωB97M-V at 25 °C, the lowest that was found lies above both the separate reactants and a saddle or held point that leads on from it, so it's left out, and the path starts from the separate reactants.", "other_minima": [{"point": "intermediate 3", "what": "an adduct", "molecules": "AsSiH₃OF₃⁻ + HF + 2 H₂O", "free_energy_at_25_C_kJ_per_mol": {"ωB97M-V": 0.6, "PBE0-D3(BJ)": -0.3, "r²SCAN-D4": -4.9, "LC-ωPBE-D3(BJ)": -1.3, "CCSD(T)": 6.9, "ωB97M-V in C-PCM": -15.9}, "energy_without_thermal_terms_by_ωB97M-V_kJ_per_mol": -72.7, "centre": "Si2", "centre's_charge": 1.71, "centre's_neighbours": [{"atoms": "Si2–As5", "group": "AsH₂, which leaves", "length_ang": 2.383, "bond_order": 0.88, "charge": -0.17}, {"atoms": "Si2–F1", "group": "F", "length_ang": 1.65, "bond_order": 0.58, "charge": -0.61, "hydrogen_bonds_accepted": 0, "angle_from_the_leaving_atom": 118}, {"atoms": "Si2–F3", "group": "F", "length_ang": 1.736, "bond_order": 0.46, "charge": -0.63, "hydrogen_bonds_accepted": 1, "angle_from_the_leaving_atom": 90}, {"atoms": "Si2–F4", "group": "F", "length_ang": 1.718, "bond_order": 0.49, "charge": -0.66, "hydrogen_bonds_accepted": 0, "angle_from_the_leaving_atom": 91}, {"atoms": "Si2–O8", "group": "OH", "length_ang": 1.684, "bond_order": 0.68, "charge": -0.88, "hydrogen_bonds_accepted": 1, "angle_from_the_leaving_atom": 127}]}], "net_reaction": {"about": "That bond's reaction with the neutral reagent, between separate molecules in the continuum with no explicit water, each at 1 mol/L but for water, which is pure. Against eight measured equilibria, ωB97M-V's net reactions are 28 kJ/mol (109%) too favourable for the four in which HF replaces a borate's OH, and 6 (47%) off on average for the rest. Against the NBS tables (Wagman et al., J. Phys. Chem. Ref. Data 11, Suppl. 2, 1982), ωB97M-V in SMD hydrates a lone HF 14 kJ/mol (43%) too weakly, and a water 4 kJ/mol (16%) too strongly, which by itself makes the side with HF too high.", "smiles": "F + F[Si](F)(F)[AsH2] >> F[Si](F)(F)F + [AsH3]", "free_energy_at_25_C_kJ_per_mol": {"ωB97M-V": -92.3, "PBE0-D3(BJ)": -80.8, "r²SCAN-D4": -97.6, "LC-ωPBE-D3(BJ)": -84.8, "CCSD(T)": -96.9, "ωB97M-V in C-PCM": -100.5}, "energy_without_thermal_terms_by_ωB97M-V_kJ_per_mol": -86.4}, "other_saddles_or_held_points": {"about": "These are the structures' own B3LYP-D4 energies, with no thermal terms, above the separate reactants. None is on the paths above.", "list": [{"between": ["intermediate 3", "an adduct"], "is_a_saddle": true, "energy_kJ_per_mol": -43.8, "changing_bonds_ang": ["F–H 1.41", "O–H 1.13", "O–H 1.30", "O–H 1.05"]}, {"between": ["the products' complex", "an intermediate with the bond broken and a new group on the centre"], "is_a_saddle": true, "energy_kJ_per_mol": -29.0, "changing_bonds_ang": ["As–H 2.21", "O–H 1.15", "O–H 1.27", "O–H 1.03"]}, {"between": ["the products' complex", "an intermediate with the bond broken and a new group on the centre"], "is_a_saddle": true, "energy_kJ_per_mol": -28.7, "changing_bonds_ang": ["As–H 2.18", "O–H 1.18", "O–H 1.04", "O–H 1.24"]}, {"between": ["the reactants' complex", "an adduct"], "is_a_saddle": false, "energy_kJ_per_mol": -20.4, "changing_bonds_ang": ["Si–O 3.37"]}, {"between": ["intermediate 3", "intermediate 2"], "is_a_saddle": true, "energy_kJ_per_mol": -19.2, "changing_bonds_ang": ["Si–F 2.17", "F–H 1.15", "O–H 1.20"]}, {"between": ["the products' complex", "an adduct"], "is_a_saddle": true, "energy_kJ_per_mol": -13.8, "changing_bonds_ang": ["Si–As 2.57", "As–H 1.92", "O–H 1.14"]}, {"between": ["intermediate 3", "an adduct"], "is_a_saddle": true, "energy_kJ_per_mol": -13.3, "changing_bonds_ang": ["Si–F 2.14", "F–H 1.16", "O–H 1.19"]}, {"between": ["intermediate 2", "an adduct"], "is_a_saddle": true, "energy_kJ_per_mol": -11.8, "changing_bonds_ang": ["O–H 1.07", "O–H 2.23", "O–H 1.42"]}, {"between": ["the reactants' complex", "intermediate 3"], "is_a_saddle": false, "energy_kJ_per_mol": -11.6, "changing_bonds_ang": ["Si–O 3.37"]}, {"between": ["an intermediate with the bond broken and a new group on the centre", "an intermediate with the bond broken and a new group on the centre"], "is_a_saddle": false, "energy_kJ_per_mol": 36.1, "changing_bonds_ang": ["Si–O 3.37"]}]}, "starts_in_the_search": 8722, "series": ["SiF₃ bound to a dopant, in which what changes is the group that leaves", "SiF₃–AsH₂ with each etchant"], "structures_ang": {"the separate cluster": ["F -1.300 -0.620 1.153", "Si 0.124 0.010 0.760", "F 0.195 1.382 1.590", "F 1.194 -0.956 1.465", "As 0.564 0.317 -1.513", "H 0.035 -1.090 -1.782", "H -0.812 0.956 -1.673"], "held point 1": ["F 0.112 -1.961 -0.842", "Si -0.809 -0.745 -1.331", "F -1.593 -1.362 -2.595", "F 0.174 0.327 -2.003", "As -2.211 0.120 0.327", "F 1.341 0.377 0.876", "O 3.155 -0.244 -0.858", "O 0.311 2.730 0.567", "O 0.325 -1.293 2.569", "H -3.010 0.835 -0.762", "H -3.062 -1.144 0.217", "H 2.440 -0.008 -0.200", "H 2.709 -0.230 -1.716", "H 0.692 1.814 0.688", "H -0.645 2.607 0.662", "H 0.705 -0.646 1.909", "H -0.634 -1.177 2.492"], "intermediate 1": ["F -1.576 2.396 -1.167", "Si -0.926 1.661 0.220", "F -1.526 2.862 1.165", "F 0.599 2.008 -0.321", "As -1.967 -0.403 -0.336", "F -0.212 0.946 1.623", "O 1.306 -1.339 1.689", "O 2.246 0.306 -1.980", "O 1.125 -2.044 -0.971", "H -3.314 0.201 -0.704", "H -2.384 -0.765 1.081", "H 0.861 -1.963 2.283", "H 0.754 -0.530 1.715", "H 1.881 -0.551 -1.660", "H 1.750 0.969 -1.472", "H 1.197 -1.854 -0.004", "H 0.183 -1.898 -1.161"], "saddle 1": ["F -2.460 1.122 -1.836", "Si -1.175 1.204 -0.808", "F -1.856 2.028 0.464", "F -0.570 2.676 -1.387", "As 0.692 0.085 -1.847", "F -1.566 -0.249 0.027", "O -0.211 -2.385 1.052", "O 0.771 1.491 1.160", "O 2.137 -0.955 1.241", "H 0.435 0.689 -3.226", "H -0.065 -1.196 -2.181", "H -0.609 -2.604 1.909", "H -0.752 -1.647 0.702", "H 1.262 0.642 1.256", "H 0.207 1.540 1.947", "H 1.338 -1.536 1.211", "H 2.422 -0.905 0.313"], "intermediate 2": ["F -2.921 0.036 -0.498", "Si -1.446 -0.150 0.308", "F -2.114 -1.215 1.450", "F -0.986 -1.455 -0.658", "As -1.870 1.768 1.799", "F -0.655 0.915 -0.806", "O 0.309 -0.454 1.166", "O 1.176 0.043 -2.605", "O 2.316 -1.086 -0.403", "H -1.488 1.106 3.122", "H -0.511 2.455 1.674", "H 0.607 0.305 1.695", "H 1.079 -0.715 0.560", "H 2.013 -0.733 -1.279", "H 0.461 0.413 -2.041", "H 2.387 -2.046 -0.522", "H 1.643 0.814 -2.961"], "saddle 2": ["F 0.645 -2.979 1.319", "Si -0.006 -1.917 0.282", "F -1.334 -1.489 1.172", "F -0.962 -2.841 -0.687", "As -1.009 0.755 -1.866", "F 1.179 -1.942 -0.873", "O -0.667 1.471 1.935", "O 0.701 -0.385 0.806", "O 2.063 1.099 -0.769", "H -1.714 1.739 -0.922", "H -1.857 1.201 -3.063", "H -1.276 1.166 2.627", "H -1.242 1.811 1.228", "H 0.126 0.300 1.305", "H 1.346 0.131 0.192", "H 1.277 1.226 -1.370", "H 2.730 0.653 -1.315"], "the products' complex": ["F 0.645 1.267 -0.062", "Si -0.514 1.432 -1.329", "F -1.566 1.669 -2.629", "F -0.548 3.043 -1.019", "As 0.982 -2.515 -0.671", "F 0.639 0.910 -2.373", "O -1.581 0.404 -0.614", "O 0.582 1.153 2.650", "O -1.040 -0.932 1.756", "H 2.134 -1.663 -1.189", "H 0.155 -2.332 -1.936", "H 1.605 -3.820 -1.152", "H 0.080 1.889 3.033", "H 0.642 1.357 1.693", "H -1.328 -0.020 0.240", "H -0.409 -1.574 1.384", "H -0.478 -0.269 2.219"], "intermediate 3": ["F -2.739 -0.539 1.961", "Si -1.641 -0.522 0.729", "F -0.473 0.120 1.840", "F -2.840 -1.155 -0.328", "As -0.285 -2.456 0.409", "F 1.496 0.174 -2.869", "O 2.104 0.875 1.333", "O -1.563 0.921 -0.136", "O 0.930 1.642 -1.020", "H 1.034 -1.707 0.293", "H -0.487 -2.534 -1.098", "H 2.658 0.087 1.219", "H 0.006 1.437 -0.729", "H 1.260 0.776 -2.090", "H -2.169 0.946 -0.892", "H 1.229 0.527 1.607", "H 1.479 1.408 -0.229"]}, "run_times": ["search by a learned potential (OrbMol-v2) plus a model of solvation, 2 runs (10 to 17 atoms): 170 to 1,066 s each on 16 vCPUs (AMD EPYC, Intel Xeon).", "convergence of saddles, with the descents to their ends, by B3LYP-D4 in C-PCM water, in PySCF, 22 runs (17 atoms): 70 to 1,147 s each on 8 vCPUs (AMD EPYC, Intel Xeon).", "relaxation of the lowest candidates by B3LYP-D4 in C-PCM water, in PySCF, 5 runs (17 atoms): 267 to 615 s each on 8 vCPUs (AMD EPYC, Intel Xeon).", "vibrations by B3LYP-D4 in C-PCM water, in PySCF, 9 runs (17 atoms): 196 to 490 s each on 16 vCPUs (AMD EPYC, Intel Xeon).", "def2-TZVPD single points in PySCF, in four functionals in SMD water, and in ωB97M-V also in C-PCM and a vacuum, 19 runs (2 to 17 atoms): 11 to 627 s each on 4 vCPUs (AMD EPYC, Intel Xeon).", "search by a learned potential (OrbMol-v2) plus a model of solvation, 4 runs (2 to 7 atoms): 11 to 22 s each on 4 vCPUs (AMD EPYC, Intel Xeon).", "relaxation of the lowest candidates by B3LYP-D4 in C-PCM water, in PySCF, 5 runs (2 to 10 atoms): 12 to 149 s each on 4 vCPUs (AMD EPYC, Intel Xeon).", "vibrations by B3LYP-D4 in C-PCM water, in PySCF, 5 runs (2 to 10 atoms): 7 to 94 s each on 4 vCPUs (AMD EPYC, Intel Xeon)."]}